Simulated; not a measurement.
{"formula": "RbY2AgSe4", "space_group": "Cmcm", "property": "band gap", "method": {"name": "HSE06, without phonons or spin–orbit coupling, but for the values that name the coupling", "program": "dft", "known_error": "In our tests on 80 compounds of Cu or Ag, HSE06 missed the measured gap by 0.35 eV on average, and was usually too narrow."}, "notes": ["Coordinates of k are in the reciprocal axes of the conventional cell."], "values": {"band_gap_eV": 1.97, "gap_type": "indirect", "valence_top_at": "Γ", "conduction_bottom_at": "zone-boundary point k = (0, 1, 0)", "least_direct_gap_eV": 2.17, "least_direct_gap_at": "zone-boundary point k = (0, 1, 0)", "band_gap_with_spin_orbit_eV": 1.93}, "structure": {"cell": {"a": 4.195, "b": 14.08, "c": 14.696}, "sites": [["Rb", "4c", 0, 0.1195, 0.25], ["Ag", "4c", 0, 0.8371, 0.25], ["Y", "8f", 0, 0.3683, 0.0663], ["Se", "4a", 0, 0, 0], ["Se", "4c", 0, 0.4436, 0.25], ["Se", "8f", 0, 0.2645, 0.6022]], "relaxed_in": "r²SCAN+rVV10", "starting_structure": "a calculated one from the Alexandria database"}, "ground_state": {"method": "r²SCAN+rVV10", "program": "dft", "energy_above_hull_meV_per_atom": 19, "band_gap_eV": 1.48, "magnetic_order": "none"}, "notes_on_the_results": {"notes": ["The gap with spin–orbit coupling is HSE06's, less the 0.04 eV that the coupling takes from the gap in r²SCAN on this structure."]}, "run_times": {"this_property": ["HSE06 single point with band energies (16 atoms, 40 k-points, bands at 2 k-points): 32 s on 32 vCPUs (Intel Xeon).", "r²SCAN single point, 2 runs (16 atoms): 9 s (24 k-points) and 18 s (96 k-points) on 4 vCPUs (Intel Xeon).", "r²SCAN single point with band energies (16 atoms, 24 k-points, bands at 60 k-points): 17 s on 16 vCPUs (Intel Xeon).", "r²SCAN single point with band energies (16 atoms, 24 k-points, bands at 10 k-points): 12 s on 4 vCPUs (Intel Xeon).", "r²SCAN+SOC single point with band energies (16 atoms, 24 k-points, with a search for the band edges over many further k-points): 20 s on 16 vCPUs (Intel Xeon).", "Together these used 30 vCPU-minutes.", "Of these, the runs added for a study of the band edges with spin–orbit coupling (methods run: r²SCAN, r²SCAN+SOC) used 12 vCPU-minutes.", "A calculation may also rest on runs that weren't added for it."]}}